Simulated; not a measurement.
{"formula": "Zr3Mn8Zn", "space_group": "P3m1", "property": "magnetic moments under pressure", "method": {"name": "r²SCAN, from cells of slightly less and more volume with the shape and atoms relaxed, at 0 K", "program": "dft", "known_error": "In our tests of r²SCAN on three strongly magnetic metals, the net moment's fall with pressure was within 12% of the measured one in two of them, but three times too small in YFe₂, and in 29 crystals whose d ln m/d ln V was 1 or more, another meta-GGA found no magnetic order in half, and typically differed by a factor of two in the rest."}, "notes": ["r²SCAN can give V, Cr or Mn moments that are too large, or that the real metal lacks, and may then make it far too soft. In one test, on ten metals in which a third or more of the atoms were of those elements and had at least 1 μB, three bulk moduli were 24 to 43% below the measured ones, and the rest within 18%.", "The remaining notes are on the crystal's structure and ground state.", "r²SCAN can give a metal moments that are too large, or that the real one lacks, and can choose the wrong order.", "r²SCAN's large moments on Mn made several metals' volumes over 5% too large in our tests."], "caution": "The crystal's structure or ground state is in some doubt; see the notes after the results.", "values": {"log_moment_slope_with_log_volume": 1.25, "hydrostatic_bulk_modulus_GPa": 76.5}, "structure": {"cell": {"a": 5.182, "c": 8.238}, "sites": [["Zr", "1a", 0, 0, 0], ["Zr", "1a", 0, 0, 0.3636], ["Zr", "1b", "1/3", "2/3", 0.5196], ["Mn", "1c", "2/3", "1/3", 0.4355], ["Mn", "1c", "2/3", "1/3", 0.9368], ["Mn", "3d", 0.4954, 0.5046, 0.1879], ["Mn", "3d", 0.8376, 0.1624, 0.6896], ["Zn", "1b", "1/3", "2/3", 0.8824]], "relaxed_in": "r²SCAN", "starting_structure": "a calculated one, made by putting other elements into a structure from the Materials Project or the Crystallography Open Database and relaxing it with the learned potential PET-OMat"}, "ground_state": {"method": "r²SCAN", "program": "dft", "energy_above_hull_meV_per_atom": 62, "magnetic_order": "antiferromagnetic"}, "notes_on_the_results": {"notes": ["With 2% less and more volume (steps of 0.02 in ln V), and the shape and atoms relaxed, in the same magnetic order, the pressure changes by +1.58 and −1.48 GPa, which is a bulk modulus of 76.5 GPa. Each 1% of volume changes a by 0.34% and c by 0.32%.", "The integral of the spin density's size, which is 2.45 μB per atom, changes by −2.55% when squeezed and by +2.43% when stretched, so d ln m/d ln V is 1.25.", "The remaining notes are on the crystal's structure and ground state.", "A non-collinear magnetic order, of which none was calculated, is likely to be lower.", "In its magnetic order, a distortion strains the crystal by up to 1.1% and shifts atoms by up to 0.09 Å, which is averaged out in the structure that is given."]}, "run_times": {"this_property": ["r²SCAN relaxation in a fixed cell, 7 runs (24 atoms, 216 k-points, spin-polarised): from 2.9 min (3 steps) to 12 min (6 steps) on 16 vCPUs, summing to 48 min."]}}